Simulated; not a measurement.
{"series": "Core levels of the products of the adsorption of oxidants on bare TiN(100)", "what_changes": "the oxidant", "about": "These values are gathered from the members' own records, and the series may have further members that aren't given here. A pair of members is compared in the methods that have both. The methods disagree on it if two put it in opposite orders, each by more than any stated margin, and it's otherwise too close to tell if one is within that margin. Signs are counted likewise. A percentage is null where the mean size is within the margin. Agreement between methods doesn't show that they're right.", "quantities": [{"quantity": "O 1s binding energy from the Fermi level, in eV", "methods_and_checks": ["Plane-wave PAW DFT in VASP 6.6.1, as the difference of total energies with and without a core hole, corrected on a surface for the hole's periodic images. Each functional takes the same structure, which r²SCAN+rVV10 in our DFT code relaxed, mostly from a learned potential's proposal. Each element's binding energies are tied to one measured line, so the functionals' agreement on their size shows little, and it's their changes between members that test them. The runs have a frozen core, and on our test molecules r²SCAN's 2p shifts of Al, Si, P and S were on average 6 to 7% larger than all-electron PySCF's, by up to 0.6 eV, and some metals' were off by as large a share or more. A small shift whose initial- and final-state parts nearly cancel can be off by a larger one. A member with unlike atoms of an element gives the sort that its note names. Unless the quantity names an element, that atom can be of another element from one member to the next, as the one that binds comes first. Outside metals each face has its own zero, its vacuum level, so a change of binding energy between faces includes that of their potentials, and spectra wouldn't show it as it stands. Members can differ in their site and coverage, and their own records have the known errors."], "members": [{"member": "H2O2", "note": "1s of O in OH, bonded to H, and to Ti of the surface; its sort is unchecked against measurements", "r²SCAN": 530.6, "RPBE": 530.54, "PBEsol": 530.57}, {"member": "O3", "note": "1s of O, bonded to Ti of the surface; its sort is unchecked against measurements", "r²SCAN": 528.68, "RPBE": 528.72, "PBEsol": 528.83}, {"member": "N2O", "note": "1s of O, bonded to Ti of the surface; its sort is unchecked against measurements", "r²SCAN": 528.95, "RPBE": 528.96, "PBEsol": 529.08}], "agreement": {"margin": 0.1, "all methods": {"on_each_member's_sign": {"agree": 3, "disagree": 0}, "on_each_pair's_order": {"agree": 3, "disagree": 0}}, "RPBE against r²SCAN": {"on_each_member's_sign": {"agree": 3, "disagree": 0}, "on_each_pair's_order": {"agree": 3, "disagree": 0}, "mean_difference": -0.00333, "mean_absolute_difference_as_percent_of_the_mean_size": 0.0, "mean_absolute_difference_in_changes_between_members_as_percent_of_their_mean_size": 5.2}, "PBEsol against r²SCAN": {"on_each_member's_sign": {"agree": 3, "disagree": 0}, "on_each_pair's_order": {"agree": 3, "disagree": 0}, "mean_difference": 0.0833, "mean_absolute_difference_as_percent_of_the_mean_size": 0.0, "mean_absolute_difference_in_changes_between_members_as_percent_of_their_mean_size": 9.4}}}, {"quantity": "shift of the named atom's line from the free molecule's, in eV", "methods_and_checks": ["Plane-wave PAW DFT in VASP 6.6.1, as the difference of total energies with and without a core hole, corrected on a surface for the hole's periodic images. Each functional takes the same structure, which r²SCAN+rVV10 in our DFT code relaxed, mostly from a learned potential's proposal. Each element's binding energies are tied to one measured line, so the functionals' agreement on their size shows little, and it's their changes between members that test them. The runs have a frozen core, and on our test molecules r²SCAN's 2p shifts of Al, Si, P and S were on average 6 to 7% larger than all-electron PySCF's, by up to 0.6 eV, and some metals' were off by as large a share or more. A small shift whose initial- and final-state parts nearly cancel can be off by a larger one. A member with unlike atoms of an element gives the sort that its note names. Unless the quantity names an element, that atom can be of another element from one member to the next, as the one that binds comes first. Outside metals each face has its own zero, its vacuum level, so a change of binding energy between faces includes that of their potentials, and spectra wouldn't show it as it stands. Members can differ in their site and coverage, and their own records have the known errors."], "members": [{"member": "H2O2", "note": "1s of O in OH, bonded to H, and to Ti of the surface; counted from free H2O2's O bonded to H and O; its sort is unchecked against measurements", "r²SCAN": -7.57, "RPBE": -7.68, "PBEsol": -7.49}, {"member": "O3", "note": "1s of O, bonded to Ti of the surface; counted from free O3's O bonded to O; its sort is unchecked against measurements", "r²SCAN": -10.36, "RPBE": -10.23, "PBEsol": -10.04}, {"member": "N2O", "note": "1s of O, bonded to Ti of the surface; counted from free N2O's O bonded to N; its sort is unchecked against measurements", "r²SCAN": -10.15, "RPBE": -10.05, "PBEsol": -9.83}], "agreement": {"margin": 0.1, "all methods": {"on_each_member's_sign": {"agree": 3, "disagree": 0}, "on_each_pair's_order": {"agree": 3, "disagree": 0}}, "RPBE against r²SCAN": {"on_each_member's_sign": {"agree": 3, "disagree": 0}, "on_each_pair's_order": {"agree": 3, "disagree": 0}, "mean_difference": 0.04, "mean_absolute_difference_as_percent_of_the_mean_size": 1.2, "mean_absolute_difference_in_changes_between_members_as_percent_of_their_mean_size": 8.6}, "PBEsol against r²SCAN": {"on_each_member's_sign": {"agree": 3, "disagree": 0}, "on_each_pair's_order": {"agree": 3, "disagree": 0}, "mean_difference": 0.24, "mean_absolute_difference_as_percent_of_the_mean_size": 2.6, "mean_absolute_difference_in_changes_between_members_as_percent_of_their_mean_size": 8.6}}}, {"quantity": "shift from the substrate's own line, of a surface atom that the species has changed, in eV", "methods_and_checks": ["Plane-wave PAW DFT in VASP 6.6.1, as the difference of total energies with and without a core hole, corrected on a surface for the hole's periodic images. Each functional takes the same structure, which r²SCAN+rVV10 in our DFT code relaxed, mostly from a learned potential's proposal. Each element's binding energies are tied to one measured line, so the functionals' agreement on their size shows little, and it's their changes between members that test them. The runs have a frozen core, and on our test molecules r²SCAN's 2p shifts of Al, Si, P and S were on average 6 to 7% larger than all-electron PySCF's, by up to 0.6 eV, and some metals' were off by as large a share or more. A small shift whose initial- and final-state parts nearly cancel can be off by a larger one. A member with unlike atoms of an element gives the sort that its note names. Unless the quantity names an element, that atom can be of another element from one member to the next, as the one that binds comes first. Outside metals each face has its own zero, its vacuum level, so a change of binding energy between faces includes that of their potentials, and spectra wouldn't show it as it stands. Members can differ in their site and coverage, and their own records have the known errors."], "members": [{"member": "H2O2", "note": "2p3/2 of surface Ti bonded to 5 N, and to O of the species; its sort is unchecked against measurements", "r²SCAN": 0.85, "RPBE": 0.74, "PBEsol": 0.71}, {"member": "O3", "note": "2p3/2 of surface Ti bonded to 5 N, and to O of the species; its sort is unchecked against measurements", "r²SCAN": 0.15, "RPBE": 0.06, "PBEsol": 0.0}, {"member": "N2O", "note": "2p3/2 of surface Ti bonded to 5 N, and to O of the species; its sort is unchecked against measurements", "r²SCAN": 0.37, "RPBE": 0.28, "PBEsol": 0.23}], "agreement": {"margin": 0.1, "all methods": {"on_each_member's_sign": {"agree": 2, "disagree": 0, "too_close_to_tell": 1}, "on_each_pair's_order": {"agree": 3, "disagree": 0}}, "RPBE against r²SCAN": {"on_each_member's_sign": {"agree": 2, "disagree": 0, "too_close_to_tell": 1}, "on_each_pair's_order": {"agree": 3, "disagree": 0}, "mean_difference": -0.0967, "mean_absolute_difference_as_percent_of_the_mean_size": 21.2, "mean_absolute_difference_in_changes_between_members_as_percent_of_their_mean_size": 2.9}, "PBEsol against r²SCAN": {"on_each_member's_sign": {"agree": 2, "disagree": 0, "too_close_to_tell": 1}, "on_each_pair's_order": {"agree": 3, "disagree": 0}, "mean_difference": -0.143, "mean_absolute_difference_as_percent_of_the_mean_size": 31.4, "mean_absolute_difference_in_changes_between_members_as_percent_of_their_mean_size": 1.4}}}]}